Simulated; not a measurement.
{"formula": "YRh4Ga3", "space_group": "R-3m", "property": "electron–phonon coupling and superconductivity", "method": {"name": "An attempt at harmonic phonons and their coupling to the electrons by linear response in r²SCAN, without spin–orbit coupling, and then at the isotropic Eliashberg equations, with an assumed μ* of 0.13, the conventional value (arXiv:cond-mat/9604124), which we take at the phonons' root mean square energy", "program": "dft", "known_error": "In our tests, several metals that have been made had an imaginary phonon in PBEsol, and of the 48 that didn't, three had one in r²SCAN."}, "notes": ["The DFT code relaxed the crystal again in r²SCAN, where its volume is the same. Linear response gave its harmonic phonons and their coupling to the electrons, on a mesh that stands for a supercell 12 Å wide. The electrons' smearing of 0.4 eV, with which the phonons were calculated, can hide a weak charge-density wave. For the sums over the Fermi surface, the phonons and their coupling were interpolated onto a much denser mesh."], "caution": "Some of these results are doubtful; see the notes after them.", "values": {"electron_phonon_coupling_lambda": null, "superconducting_temperature_K": null}, "structure": {"cell": {"a": 4.352, "c": 22.068}, "sites": [["Y", "3a", 0, 0, 0], ["Rh", "6c", 0, 0, 0.1303], ["Rh", "6c", 0, 0, 0.3886], ["Ga", "3b", 0, 0, 0.5], ["Ga", "6c", 0, 0, 0.2479]], "relaxed_in": "r²SCAN", "starting_structure": "a calculated one from the Alexandria database"}, "ground_state": {"method": "r²SCAN", "program": "dft", "energy_above_hull_meV_per_atom": 23, "magnetic_order": "none"}, "notes_on_the_results": {"notes": ["No value is given. In r²SCAN it has an imaginary harmonic phonon, of 1.4i meV at q = (0.2, 0.4, 1) in the reciprocal axes of the cell that is given, which is small enough to be an error of the meshes or the functional. In that phonon, Rh has 63% of the atoms' mean square displacement, Ga 22% and Y 16%. That displacement is 75% along c and 25% in the plane of a and b. Of the mean square motion between Rh and its nearest neighbours (Ga), 18% is along the bonds and the rest across them. There were 3 runs, in which the phonons' mesh, the k-points and the Fermi surface's mesh stood for supercells of the following widths. At 12, 37 and 100 Å, some phonons came out imaginary between the calculated wavevectors, and λ was 0.38. At 15, 29 and 116 Å, a calculated phonon was imaginary, at 1.6i meV. At 15, 44 and 116 Å, a calculated phonon was imaginary, at 1.4i meV. The last run that gave numbers is the one at 12, 37 and 100 Å.", "The run's numbers follow all the same. They may be far off.", "Coupling: λ = 0.38, with 0.25 states per eV per atom at r²SCAN's Fermi level. The phonons that couple have a logarithmic mean of 6.0 meV and a root mean square of 12.0 meV, so λ⟨ω²⟩ = 55 meV². That product goes inversely as the mass of the atoms that move, so it weighs light atoms most, and compares the strength of scattering only between crystals of like masses. The highest phonon is 32.7 meV.", "Phonons under 5.0 meV give half of λ. By wavevector, the 26% of the zone that couples most strongly gives half. The three lowest of the 24 branches give 66%. By the atoms that move, Y gives 0.05, Rh gives 0.24 and Ga gives 0.10.", "Transition: the isotropic Eliashberg equations give none down to 0.1 K with an assumed repulsion of μ* = 0.13, and 0.15 K with 0.10. The anisotropic equations, which let the gap vary over the Fermi surface as it can in a clean crystal, and follow the density of states away from the Fermi level, give 0.11 K.", "The coupling makes the electrons 1 + λ = 1.38 times as heavy, and with that their heat capacity over the temperature is γ = 6.46 mJ/(mol K²) per formula unit. The bands alone give a plasma energy of E = 4.1 eV and a Fermi speed of v = 0.62 × 10⁶ m/s, in the mean over directions. With no isotropic transition, no gap, penetration depth or coherence length is given.", "With an eighth of the points on the mesh for the Fermi surface, λ comes out 6% higher. That is usually mostly the coarser mesh's own error, and no error bar. The full mesh's density of states is within 3% of the converged one. These numbers are from the run at 12, 37 and 100 Å. At q = (0, 0, 1.5) and q = (0.5, 0, 0.5) in the reciprocal axes of the cell that is given, where a distortion would double the primitive cell, the phonons are merely interpolated, so an instability there could be missed. The usual correction of the interpolated phonons, from a finer mesh of k-points, couldn't be had, so they are interpolated plainly, which can put λ a fifth or more off."]}, "run_times": {"this_property": ["r²SCAN single point, 2 runs (8 atoms): 5 s (81 k-points) and 19 s (864 k-points) on 4 vCPUs (Intel Xeon).", "r²SCAN relaxation (8 atoms, 392 k-points, 3 steps): 7 s on 16 vCPUs (Intel Xeon).", "r²SCAN DFPT electron–phonon coupling with its ground state, Boltzmann resistivity and Eliashberg equations (8 atoms, 432 k-points, 16-point q-mesh, 8,192-point fine k- and q-mesh): 8.1 min on 60 vCPUs (Intel Xeon).", "r²SCAN DFPT electron–phonon coupling with its ground state, Boltzmann resistivity and Eliashberg equations, completed despite an imaginary phonon, 2 runs (8 atoms, 25-point q-mesh, 12,800-point fine k- and q-mesh): 60 min (200 k-points) and 60 min (675 k-points) on 60 vCPUs (Intel Xeon).", "Together these used 128 vCPU-hours."]}}